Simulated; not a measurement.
{"formula": "V2Se3", "space_group": "C2/m", "property": "magnetic ordering temperature, exchange couplings and magnons", "method": {"name": "r²SCAN linear response, with a classical Monte Carlo", "program": "The DFT code and UppASD 6.0.2"}, "notes": ["These values belong to the calculated collinear order, which may well not be the real one, and another order would have others.", "The spins are turned slightly, with all the electrons free to relax, and the energy is mapped on E = −Σ J e·e over pairs of unit vectors, so a positive J favours parallel spins.", "The model leaves out anisotropy, which can hold a collinear order against a small gain.", "The Curie–Weiss temperature is much rougher than an ordering temperature, and can have the wrong sign where couplings compete.", "A coupling's neighbours are the number of such pairs that an atom of its first site has, on average.", "An element's sites are numbered as they come in the structure.", "The remaining notes are on the crystal's structure and ground state.", "Without a U, the gap in r²SCAN+rVV10 of a compound with moments on an open d shell can be several times too narrow.", "r²SCAN+rVV10 can choose the wrong magnetic order, or give one to a crystal that really has none."], "caution": "Some of these results are doubtful; see the notes after them.", "structure": {"cell": {"a": 13.128, "b": 3.243, "c": 11.438, "beta": 123.93}, "sites": [["V", "4i", 0.0824, 0, 0.1363], ["V", "4i", 0.2584, 0, 0.6038], ["Se", "4i", 0.0831, 0, 0.356], ["Se", "4i", 0.3103, 0, 0.2938], ["Se", "4i", 0.398, 0, 0.0257]], "relaxed_in": "r²SCAN+rVV10", "starting_structure": "a calculated one, made by putting other elements into a structure from the Materials Project or the Crystallography Open Database and relaxing it with the learned potential PET-OMat"}, "values": {"neel_temperature_K": null, "mean_field_temperature_K": null, "curie_weiss_temperature_K": -519, "model_keeps_the_order": false, "magnon_bandwidth_meV": null, "mean_spins_with_what_they_induce_μB": {"V1": 1.19, "V2": 0.71}, "chief_couplings": [{"pair": "V1–V1", "distance_Å": 2.62, "neighbours": 1, "spins": "parallel", "J_meV": 49.3}, {"pair": "V1–V1", "distance_Å": 3.24, "neighbours": 2, "spins": "opposed", "J_meV": -41.6}, {"pair": "V1–V1", "distance_Å": 4.17, "neighbours": 1, "spins": "opposed", "J_meV": -11.7}, {"pair": "V1–V1", "distance_Å": 4.17, "neighbours": 1, "spins": "opposed", "J_meV": -7.7}, {"pair": "V1–V1", "distance_Å": 7.1, "neighbours": 1, "spins": "opposed", "J_meV": -14.8}, {"pair": "V1–V1", "distance_Å": 7.1, "neighbours": 1, "spins": "parallel", "J_meV": -11.0}, {"pair": "V2–V2", "distance_Å": 2.78, "neighbours": 1, "spins": "opposed", "J_meV": -23.5}, {"pair": "V2–V2", "distance_Å": 2.78, "neighbours": 1, "spins": "parallel", "J_meV": -14.5}, {"pair": "V2–V2", "distance_Å": 3.24, "neighbours": 2, "spins": "opposed", "J_meV": -4.9}, {"pair": "V1–V2", "distance_Å": 2.98, "neighbours": 1, "spins": "opposed", "J_meV": -17.6}, {"pair": "V1–V2", "distance_Å": 2.98, "neighbours": 1, "spins": "parallel", "J_meV": 3.5}, {"pair": "V1–V2", "distance_Å": 4.49, "neighbours": 1, "spins": "opposed", "J_meV": -22.1}, {"pair": "V1–V2", "distance_Å": 6.61, "neighbours": 1, "spins": "opposed", "J_meV": 0.4}]}, "ground_state": {"method": "r²SCAN+rVV10", "program": "dft", "energy_above_hull_meV_per_atom": 158, "magnetic_order": "antiferromagnetic"}, "notes_on_the_results": {"notes": ["In this calculation it is an insulator, with a gap of 0.47 eV. That is judged on a k-mesh, between whose points so narrow a gap may close.", "All of one atom's couplings add up to: V1 +205, V2 +68.6 meV. In such a sum each counts as positive where it favours this order. The model fades them out between 7 and 14 Å, and each sum is of the faded ones, though the chief couplings are given whole. Pairs that the crystal's symmetry relates have different couplings in this order, which no Heisenberg model on a rigid lattice would give. One cause may be that the order strains the cell, so that the pairs' lengths differ from those listed by up to 0.04 Å. The couplings are therefore averaged for all but the magnons, and then add up to: V1 +174, V2 +28.4 meV. In the model, parallel spins lie 121 meV per spin above this order, with the structure held.", "Cooled in UppASD, the model ends in a spiral or canted state, 4.2 meV per spin below this order. That gain is 7.7% of the cooled state's energy. In that state the V2–V2 pairs at 2.78 Å that are parallel in this order have a mean cosine of −0.66, and the V1–V2 pairs at 4.49 Å that are opposed in this order have a mean cosine of −0.44.", "In a classical Monte Carlo (UppASD) the cooled state orders at 74 K, against 601 K in mean field. Since that state isn't the collinear order that was calculated, neither of its temperatures is given as a value. Couplings from small turns may not hold so far from the calculated order, so they suggest only that turning some spins would lower it. In one direction its order has next to no stiffness, since its layers or chains are hardly coupled or since couplings cancel, and a lone layer or chain of such spins never quite orders. So the Monte Carlo's figure is only an estimate: the temperature at which the order spreads across the finite sample that was simulated, or across one of its layers. Whether and where the real crystal orders would depend on its anisotropy and on quantum fluctuations, which are left out.", "The response is on a k-mesh of 75 points, with a smearing of 0.05 eV.", "With the same couplings, quantum spins that all had one S would have mean-field and Curie–Weiss temperatures (S + 1)/S times as large as these classical ones. But the model's moments differ in size, and if the real spins do too, no such factor holds.", "The remaining notes are on the crystal's structure and ground state.", "Another structure of this formula, one built by analogy in space group P-1, lies 151 meV per atom below the crystal.", "In its magnetic order, a distortion strains the crystal by up to 0.3% and shifts atoms by up to 0.04 Å, which is averaged out in the structure that is given."]}, "run_times": {"this_property": ["r²SCAN single point (20 atoms, 40 k-points, spin-polarised, light settings): 13 s on 16 vCPUs (AMD EPYC).", "r²SCAN single point with exchange couplings (20 atoms, 75 k-points, spin-polarised): 14 min on 16 vCPUs (Intel Xeon).", "UppASD, classical Heisenberg Monte Carlo temperature scan with the model's ground state and spin waves (8 spins and 892 couplings per cell, supercells of some thousands of spins): 5.3 min on 2 vCPUs (AMD EPYC).", "Together these used 3.9 vCPU-hours."]}}